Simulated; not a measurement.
{"formula": "FeP4O11", "space_group": "P2_1/c", "property": "magnetic ground state among collinear orders", "method": {"name": "r²SCAN+U (U = 2.5 eV on Fe)", "program": "dft", "known_error": "On oxides and halides with a U in our tests, it told rightly whether a magnet has a net moment or is an antiferromagnet in 158 of 184, missed measured ordered moments by 0.3 μB on average, and gave an order to 10 of 11 that really have none. Its competing phases and elements may have used any of our builds. Put on one zero, their energies agreed within 0.13 meV per atom in nine of ten, but about one magnetic run in fifty ended in another state."}, "notes": ["The moments are spins alone, and a site's is that within a sphere whose radius is about 0.4 of its atom's shortest bond.", "In our tests on oxides, the gap in r²SCAN with a U missed measured ones by 0.5 eV on average, and was about as often too wide as too narrow."], "caution": "Some of these results are doubtful; see the notes after them.", "values": {"magnetic_order": "antiferromagnetic", "kind_of_order_is_decided_in_this_method": false, "net_moment_μB_per_formula_unit": 0.0, "site_moments_μB": {"Fe": [3.5, -3.5]}, "list_of_orders": [{"order": "spins opposed in all of the Fe–Fe pairs at 5.32 Å, all at 6.03 Å, none at 6.17 Å and all at 6.19 Å", "energy_meV_per_magnetic_atom": -0.7}, {"order": "the ground state's order (spins opposed in none of the Fe–Fe pairs at 5.32 Å, none at 6.03 Å, none at 6.17 Å and all at 6.19 Å)", "energy_meV_per_magnetic_atom": -0.7}, {"order": "spins opposed in all of the Fe–Fe pairs at 5.32 Å, all at 6.03 Å, all at 6.17 Å and all at 6.19 Å", "energy_meV_per_magnetic_atom": -0.7}, {"order": "spins opposed in none of the Fe–Fe pairs at 5.32 Å, none at 6.03 Å, all at 6.17 Å and all at 6.19 Å", "energy_meV_per_magnetic_atom": -0.6}, {"order": "parallel spins", "energy_meV_per_magnetic_atom": 0}]}, "structure": {"cell": {"a": 8.181, "b": 12.36, "c": 11.261, "beta": 130.8}, "sites": [["Fe", "4e", 0.0082, 0.0288, 0.238], ["P", "4e", 0.0034, 0.7147, 0.8989], ["P", "4e", 0.3405, 0.505, 0.6568], ["P", "4e", 0.3497, 0.1507, 0.6], ["P", "4e", 0.3525, 0.6666, 0.2313], ["O", "4e", 0.0016, 0.6067, 0.8428], ["O", "4e", 0.0346, 0.1856, 0.1866], ["O", "4e", 0.1616, 0.2168, 0.5673], ["O", "4e", 0.2061, 0.5362, 0.6953], ["O", "4e", 0.2296, 0.7336, 0.0762], ["O", "4e", 0.2175, 0.6027, 0.2461], ["O", "4e", 0.2599, 0.0127, 0.9971], ["O", "4e", 0.2918, 0.0801, 0.474], ["O", "4e", 0.4627, 0.0936, 0.7613], ["O", "4e", 0.478, 0.1017, 0.2628], ["O", "4e", 0.4872, 0.7435, 0.8638]], "relaxed_in": "r²SCAN+U (U = 2.5 eV on Fe)", "starting_structure": "a calculated one from the Materials Project"}, "ground_state": {"method": "r²SCAN+U", "program": "dft", "energy_above_hull_meV_per_atom": 0}, "notes_on_the_results": {"notes": ["By their coarse meshes of k-points, the list's energies can be several meV off.", "The lowest orders that were compared lie within 1 meV per magnetic atom of each other, so in this method the crystal would order only below about 10 K, if at all, unless other pairs of spins couple more strongly.", "The magnetic order is undecided, since the lowest states are too close to rank with confidence. One of them has a net moment of 2.0 μB per formula unit, and the values are for another. Spins are parallel out to 6.17 Å, and opposed in all of the Fe–Fe pairs at 6.19 Å and in none at 6.33 Å. The spins form alternating (110) layers, 2.8 Å apart.", "This is the lowest state found from 18 collinear starts. The list's distances and energies, per Fe, are from rougher runs with fewer k-points, on the structure relaxed from parallel spins. With the full k-points, and relaxed only where that promised a gain, this state lies 0.7 meV per Fe below parallel spins. Relaxing this order promised next to no gain, so its structure is the one to which the parallel start relaxed. In the rougher runs, an opposed order at −0.7 meV per Fe has a gap in r²SCAN+U that is 0.09 eV wider than parallel spins'. The list leaves out further states, from −0.4 up.", "The electrons with a U may settle in several states, and this is the lowest that a search found in this cell."]}}